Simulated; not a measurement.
{"formula": "La2PdGa2", "space_group": "C2/m", "property": "orbital make-up of the electronic states", "method": {"name": "r²SCAN, with Löwdin's projections of the states", "program": "our DFT code", "known_error": "In our tests on 61 crystals, our DFT code and VASP agreed within 0.05 eV on a centre and 1 point on a share nine times in ten, but another choice of orbitals often changes a share by 10 to 60% of itself, and typically moves a centre by 0.1 eV, or by 0.3 for an early metal's d and 0.7 for a metal's p."}, "notes": ["Our DFT code projects the states on free atoms' orbitals, made orthogonal by Löwdin's method, and our own script averages over energy, so counts and shares are approximate.", "A shell's centre is the mean energy of the middle 80% of its filled states, over all its element's atoms, and its marks are the means around their 10% and 90% points. Its count includes its share of the bonds, so a formally empty shell has one too.", "Energies are from the Fermi level, and states are counted down to −12 eV, or −17 for La 5d, Ga 4s and Ga 4p. A shell may have gaps between its marks, so its centre is a mean and needn't be a level. Weight in a distant band can pull a mark far out, and the centre too.", "Densities of states are of both spins, and are converged to about 5%, except beside narrow peaks and in dips. Those at the Fermi level are averaged over about 0.1 eV, so beside a steep edge they take in its tail.", "The rest of the states lies in shells that aren't named, such as most elements' outer s, or in no orbital, as between the atoms. Most metals' empty p shells aren't projected on, so their neighbours' counts and shares take in part of that weight.", "The d shell of La is wide enough to take in part of the neighbours' states, so its weight in the filled states and at the Fermi level can be too high.", "The f shell of La is empty in the free atom, so its count is mixed in from other states, and its weight in the filled states and at the Fermi level depends much on the projection."], "values": {"filled_shells": {"La 5d": {"electrons_per_atom": 2.2, "centre_eV": -2.08, "lower_mark_eV": -5.8, "upper_mark_eV": -0.4}, "La 4f": {"electrons_per_atom": 0.2, "centre_eV": -1.66, "lower_mark_eV": -4.2, "upper_mark_eV": -0.3}, "Pd 4d": {"electrons_per_atom": 9.2, "centre_eV": -3.56, "lower_mark_eV": -4.1, "upper_mark_eV": -2.6}, "Ga 4s": {"electrons_per_atom": 1.1, "centre_eV": -6.23, "lower_mark_eV": -7.7, "upper_mark_eV": -2.7}, "Ga 4p": {"electrons_per_atom": 2.1, "centre_eV": -2.0, "lower_mark_eV": -5.2, "upper_mark_eV": -0.5}}, "states_at_the_fermi_level_per_eV_per_atom": 0.34, "mean_states_per_eV_per_atom_in_ranges_from_the_fermi_level": {"−1.5 to 0 eV": 0.69, "−0.3 to 0 eV": 0.42, "0 to 0.3 eV": 0.31, "0 to 1.5 eV": 0.73}, "shares_at_the_fermi_level_percent": {"La 5d": 55, "Ga 4p": 24, "La 4f": 7, "Pd 4d": 5, "Ga 4s": 2, "the rest": 7}, "states_at_the_fermi_level_per_eV_per_atom_of_its_element": {"La 5d": 0.48, "La 4f": 0.061, "Pd 4d": 0.089, "Ga 4s": 0.016, "Ga 4p": 0.2}}, "structure": {"cell": {"a": 11.967, "b": 4.665, "c": 9.05, "beta": 111.31}, "sites": [["La", "4i", 0.1155, 0, 0.3991], ["La", "4i", 0.1452, 0, -0.002], ["Pd", "4i", 0.2199, 0, 0.7255], ["Ga", "4i", 0.4002, 0, 0.3288], ["Ga", "4i", 0.4545, 0, 0.8461]], "relaxed_in": "r²SCAN", "starting_structure": "a calculated one from the Alexandria database"}, "ground_state": {"method": "r²SCAN", "program": "our DFT code", "energy_above_hull_meV_per_atom": 19, "magnetic_order": "none"}, "notes_on_the_results": {"notes": ["Within 1.5 eV of the Fermi level the density of states, per eV and atom and averaged over about 0.1 eV, is highest (1.20) at +1.25 eV. Within 1.5 eV of the Fermi level it is lowest (0.30) at +0.10 eV."]}, "run_times": {"this_property": ["Our DFT code, r²SCAN single point with density of states (10 atoms, 320 k-points, 1,800-point k-mesh for the density of states): 55 s on 16 vCPUs (AMD EPYC)."]}}